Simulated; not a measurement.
{"formula": "Co2Rh2Pt", "space_group": "C2/m", "property": "electric field gradients and quadrupole couplings", "method": {"name": "r²SCAN", "program": "dft", "known_error": "These runs use the DFT code's usual PAW data, as the ground state did."}, "notes": ["The gradients are for atoms at rest. Vzz is the tensor's principal value of largest size. A coupling is the size of eQVzz/h, for the isotope's tabulated quadrupole moment Q (Stone, IAEA, INDC(NDS)-0833, 2021).", "Spin–orbit coupling is left out, which can move the gradients at and beside Pt. In our tests it moved some heavy elements' by next to nothing, and Bi's in Bi₂Se₃ by over half.", "We haven't compared a gradient at Pt with measurement, so the known error doesn't cover it.", "The gradients are those of the magnetic state, whose order, uneven filling of the orbitals or slight distortion can give a site a gradient or an asymmetry that the structure's symmetry forbids. Where it makes a site's atoms differ, the largest is given. An NQR line leaves out the hyperfine field of that order, which would split it.", "The remaining notes are on the crystal's structure and ground state.", "r²SCAN puts the magnetic metals Cr, Fe and Co too low in energy beside many of their compounds, so one that has been made can seem unstable, most of all where that element is among its competing phases.", "The magnetic orders were compared without spin–orbit coupling, which is strong on Rh, and can change which is lowest.", "r²SCAN can give a metal moments that are too large, or that the real one lacks, and can choose the wrong order."], "caution": "Some of these results are doubtful; see the notes after them.", "values": {"sites": {"Co": {"Vzz_1e21_V_per_m2": -1.91, "asymmetry": 0.71, "isotope": "59Co", "quadrupole_coupling_size_MHz": 19.4, "highest_NQR_line_MHz": 3.94}, "Rh": {"Vzz_1e21_V_per_m2": -1.4, "asymmetry": 0.21}, "Pt": {"Vzz_1e21_V_per_m2": 5.02, "asymmetry": 0.4, "Vzz_axis": "at 41° to its shortest bond (to Co)"}}}, "structure": {"cell": {"a": 8.31, "b": 3.783, "c": 5.836, "beta": 134.02}, "sites": [["Co", "4i", 0.4036, 0, 0.2102], ["Rh", "4i", 0.1997, 0, 0.6107], ["Pt", "2a", 0, 0, 0]], "relaxed_in": "r²SCAN", "starting_structure": "a calculated one from the Alexandria database"}, "ground_state": {"method": "r²SCAN", "program": "dft", "energy_above_hull_meV_per_atom": 54, "magnetic_order": "ferromagnetic"}, "notes_on_the_results": {"notes": ["By Löwdin's projections in the DFT code, Pt's d orbitals hold 8.97 electrons, and dxy + dx²−y² − (dxz + dyz)/2 − dz² is −0.05, with z along the axis of Vzz. These counts move charge from anions to cations, so they compare only between sites with like neighbours, and to about 0.03 electron. A positive imbalance makes Vzz more positive, but uneven p orbitals, which aren't counted, often outweigh it.", "The gradient at Pt is what is left of large parts that cancel.", "At Co and Rh, a coarser mesh of k-points may change the gradient by up to a quarter, or by 0.04 × 10²¹ V/m² where it is small."]}, "run_times": {"this_property": ["r²SCAN single point with electric field gradients (5 atoms, 6,000 k-points, spin-polarised): 89 s on 16 vCPUs (Intel Xeon).", "r²SCAN single point with electric field gradients on a coarser k-mesh as a check (5 atoms, 2,916 k-points, spin-polarised): 91 s on 16 vCPUs (Intel Xeon).", "r²SCAN single point (5 atoms, 1,296 k-points, spin-polarised): 45 s on 16 vCPUs (AMD EPYC).", "Together these used 60 vCPU-minutes."]}}